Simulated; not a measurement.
{"formula": "VW3Cr2B4", "space_group": "Amm2", "property": "electric field gradients and quadrupole couplings", "method": {"name": "r²SCAN", "program": "dft", "known_error": "In our tests on 74 crystals, 83 quadrupole couplings of various elements lay typically 10% from the measured ones, and within 25% four times in five, though small ones can be far off."}, "notes": ["The gradients are for atoms at rest. Vzz is the tensor's principal value of largest size. A coupling is the size of eQVzz/h, for the isotope's tabulated quadrupole moment Q (Stone, IAEA, INDC(NDS)-0833, 2021). A site's number counts its element's sites in the structure's order.", "Spin–orbit coupling is left out, which can move the gradients at and beside W. In our tests it moved some heavy elements' by next to nothing, and Bi's in Bi₂Se₃ by over half.", "We haven't compared a gradient at W1 and W2 with measurement, so the known error doesn't cover it."], "structure": {"cell": {"a": 3.102, "b": 8.127, "c": 8.148}, "sites": [["V", "2a", 0, 0, 0], ["W", "2a", 0, 0, 0.353], ["W", "4d", 0, 0.1777, 0.6783], ["Cr", "4e", 0.5, 0.2474, 0.9278], ["B", "2b", 0.5, 0, 0.5622], ["B", "2b", 0.5, 0, 0.7973], ["B", "4e", 0.5, 0.1123, 0.1721]], "relaxed_in": "r²SCAN", "starting_structure": "a calculated one, made by putting other elements into a structure from the Materials Project or the Crystallography Open Database and relaxing it with the learned potential PET-OMat"}, "values": {"sites": {"V": {"Vzz_1e21_V_per_m2": 0.54, "asymmetry": 0.11, "isotope": "51V", "quadrupole_coupling_size_MHz": 0.68, "highest_NQR_line_MHz": 0.145}, "W1": {"Vzz_1e21_V_per_m2": -4.17, "asymmetry": 0.79}, "W2": {"Vzz_1e21_V_per_m2": 3.83, "asymmetry": 0.1}, "Cr": {"Vzz_1e21_V_per_m2": -0.56, "asymmetry": 0.57, "isotope": "53Cr", "quadrupole_coupling_size_MHz": 2.02, "highest_NQR_line_MHz": 1.06}, "B1": {"Vzz_1e21_V_per_m2": 0.28, "asymmetry": 0.55, "Vzz_axis": "along c (towards a neighbouring B)", "isotope": "11B", "quadrupole_coupling_size_MHz": 0.28, "highest_NQR_line_MHz": 0.147}, "B2": {"Vzz_1e21_V_per_m2": 0.38, "asymmetry": 0.37, "Vzz_axis": "along c (towards a neighbouring B)", "isotope": "11B", "quadrupole_coupling_size_MHz": 0.369, "highest_NQR_line_MHz": 0.189}, "B3": {"Vzz_1e21_V_per_m2": 0.18, "asymmetry": 0.39, "Vzz_axis": "at 30° to its shortest bond (to B)", "isotope": "11B", "quadrupole_coupling_size_MHz": 0.177, "highest_NQR_line_MHz": 0.091}}}, "ground_state": {"method": "r²SCAN", "program": "dft", "energy_above_hull_meV_per_atom": 0, "magnetic_order": "none"}, "notes_on_the_results": {"notes": ["By Löwdin's projections, B1's p orbital along the axis of Vzz holds 0.86 electrons, and the two across it 0.95 each on average; B2's p orbital along the axis of Vzz holds 0.85 electrons, and the two across it 0.95 each on average; B3's p orbital along the axis of Vzz holds 0.89 electrons, and the two across it 0.94 each on average. These counts move charge from anions to cations, so they compare only between sites with like neighbours, and to about 0.03 electron. In our tests an imbalance of under 0.2 electron followed the gradient poorly.", "At V, W1, W2 and Cr, a coarser mesh of k-points may change the gradient by up to a quarter, or by 0.04 × 10²¹ V/m² where it is small."]}, "run_times": {"this_property": ["r²SCAN single point with electric field gradients, 2 runs (10 atoms): 18 s (1,782 k-points) and 33 s (3,724 k-points) on 16 vCPUs (AMD EPYC).", "r²SCAN single point (10 atoms, 792 k-points): 42 s on 4 vCPUs (AMD EPYC).", "Together these used 16 vCPU-minutes."]}}